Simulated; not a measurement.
{"formula": "Ge3AsP2", "space_group": "C2/m", "property": "Bader charges", "method": {"name": "r²SCAN+rVV10, with Bader's analysis of the density", "program": "our DFT code", "known_error": "In our tests on over 100 crystals, our DFT code's and VASP's mean charges of an element differed by 0.01 e in the median, and by about 0.3 e at most, in perchlorates, where our DFT code's match a calculation with all the electrons."}, "notes": ["Sites are numbered by element in the order of the structure's list, and are given only where an element's atoms differ by 0.05 e or more.", "A Bader charge is not an oxidation state: in a salt it's usually smaller, and in an alloy it also counts how the atoms share the space.", "Our own script averages the atoms' charges, and gives any maximum of the density on a bond between two like atoms of a non-metal or metalloid to those atoms."], "caution": "The crystal's structure or ground state is in some doubt; see the notes after the results.", "structure": {"cell": {"a": 15.792, "b": 3.677, "c": 9.457, "beta": 103.54}, "sites": [["Ge", "4i", 0.0686, 0, 0.0932], ["Ge", "4i", 0.2584, 0, 0.7122], ["Ge", "4i", 0.3699, 0, 0.5701], ["As", "4i", 0.032, 0, 0.3353], ["P", "4i", 0.3371, 0, 0.3158], ["P", "4i", 0.346, 0, 0.9484]], "relaxed_in": "r²SCAN+rVV10", "starting_structure": "a calculated one, made by putting other elements into a structure from the Materials Project or the Crystallography Open Database and relaxing it with the learned potential PET-OMat"}, "values": {"mean_charges_e": {"Ge": 0.44, "As": -0.32, "P": -0.5}, "charges_of_unlike_sites_e": {"Ge1": 0.43, "Ge2": 0.51, "Ge3": 0.38}, "mean_basin_volumes_Å3": {"Ge": 18.2, "As": 26.8, "P": 26.0}}, "ground_state": {"method": "r²SCAN+rVV10", "program": "our DFT code", "energy_above_hull_meV_per_atom": 1, "magnetic_order": "none"}, "notes_on_the_results": {"notes": ["The remaining notes are on the crystal's structure and ground state.", "At its size, the gap in r²SCAN+rVV10 is typically 20 to 40% too narrow, by our tests, and can be under half the real one."]}, "run_times": {"this_property": ["Our DFT code, r²SCAN+rVV10 single point with Bader charges (12 atoms, 150 k-points): 13 s on 16 vCPUs (AMD EPYC)."]}}